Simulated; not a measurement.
{"formula": "CuAsO3", "space_group": "R-3", "property": "optical response and colour of a metal", "method": {"name": "r²SCAN", "program": "dft", "known_error": "In our tests on 21 metals, its reflectance near 633 nm missed the measured one by 4 percentage points in the median, but by 19 to 28 in copper, TiN and AuAl₂, and in an earlier test by 38 in VN."}, "notes": ["The spectrum is that of independent particles, without local fields or spin–orbit coupling. The free electrons' damping isn't calculated, but taken as 0.1 eV. The transitions between bands are smeared by 0.1 eV, and their lifetimes, which would smooth peaks and dips, are left out.", "A reflectance is a flat surface's at normal incidence, and the colour is that of its mirror reflection in daylight. They and ε are means over polarisations. The film is free-standing and has that mean ε, and the sunlight is AM1.5G. The sphere is far smaller than the wavelength, and a value for a range is a mean over photon energy. The dip is the lowest clear local minimum from 390 to 750 nm, and its place is only rough.", "r²SCAN puts the filled d bands of Cu too high, so any transitions from them begin too low, in a true metal by some tenths of an eV. Correlation, which makes the electrons of a narrow d band heavier, is left out, so the real plasma energies are probably lower.", "The remaining notes are on the crystal's structure and ground state.", "r²SCAN binds monovalent Cu in oxides too weakly against divalent Cu and the metal, by about 0.1 eV for each Cu atom in our test against measurement. So it makes Cu₂O unstable against CuO and Cu, though the real one is stable.", "r²SCAN puts Cu's and Ag's filled d levels too high, so such a compound's gap is typically 0.8 to 1.5 eV too narrow, and can close."], "caution": "Some of these results are doubtful; see the notes after them.", "structure": {"cell": {"a": 4.955, "c": 14.847}, "sites": [["Cu", "6c", 0, 0, 0.1187], ["As", "6c", 0, 0, 0.3359], ["O", "18f", 0.0039, 0.3807, 0.93]], "relaxed_in": "r²SCAN", "starting_structure": "a calculated one from the Open Quantum Materials Database"}, "values": {"unscreened_plasma_energy_of_free_electrons_eV": null, "polarisation_of_plasmon_and_onset": "none, as they are those of the mean ε", "lowest_plasmon_eV": null, "interband_onset_eV": null, "reflectance_percent": {"450 nm": 18, "550 nm": 22, "633 nm": 19, "650 nm": 19}, "permittivity_at_633_nm": {"ε1": 5.4, "ε2": 2.7}, "dip_in_reflectance": {"wavelength_nm": 450, "reflectance_percent": 18}, "interband_ε2": {"0.5 eV": 6.3, "0.75 eV": 4.1, "1 eV": 3.2, "1.25 eV": 2.9, "1.5 eV": 3.0, "2 eV": 2.7, "3 eV": 4.1, "5 eV": 1.8}, "colour_CIELAB": {"L*": 53, "a*": -6, "b*": 2, "C*": 6}, "sunlight_absorbed_by_an_opaque_piece_percent": 80, "daylight_through_a_10_nm_film_percent": 67, "width_of_hyperbolic_range_eV": 0.0, "absorption_of_a_small_sphere_in_water_um2_per_um3": {"400 to 700 nm": 13, "700 to 1350 nm": 4.9}, "mean_interband_ε2_from_800_to_2500_nm": 3.6}, "ground_state": {"method": "r²SCAN", "program": "dft", "energy_above_hull_meV_per_atom": 141, "magnetic_order": "none"}, "notes_on_the_results": {"notes": ["In this method it is a semimetal, whose few free carriers depend on how the Fermi level is smeared. Their plasma energy comes out about 0.6 eV (0.6 across c and 0.5 along c), which is too rough to count as a value, and the plasmon gets none either.", "Up to 8 eV, the mean ε₂ of the transitions between bands has local peaks of 4.8 at 2.5 eV and 2.9 at 6.3 eV. It is already over 1 at 0.3 eV, the lowest energy that is looked at, so no onset is given. But it falls under 1 higher up. Counting only energies below 5 eV, it stays there longest from 3.45 eV, and that stretch ends at 4.33 eV.", "Between 0.5 and 5 eV, a small sphere of it in water absorbs with its most prominent peak at 3.21 eV, where its cross-section for each volume is 37 μm² per μm³ and ε is 0.72 + 3.4i for the polarisation that absorbs most. The sphere's plasmon needs ε₁ near −3.5 and a small ε₂.", "The remaining notes are on the crystal's structure and ground state.", "Learned potentials relaxed some other structures of this formula and put them higher, and DFT didn't calculate them, so one may still be lower."]}, "run_times": {"this_property": ["r²SCAN single point with independent-particle optics (10 atoms, 675 k-points, 36 empty bands): 62 min on 4 vCPUs (AMD EPYC)."]}}